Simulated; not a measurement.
{"reaction": "SiPhCl3 → SiCl3 + Ph", "what": "Loss of Ph from trichloro(phenyl)silane as a radical, in the gas", "ligands": {"Ph": "phenyl"}, "about": "Each species is calculated as one uncharged molecule in vacuum, in its lowest form found, whatever its form in a real solid, liquid or vapour. Molecules are chosen to fill series, and some have never been made.", "series": ["Loss of Ph from MPhCl3 as a radical, in the gas", "Loss of X from SiCl3X as a radical, in the gas", "Loss of Ph from SiPhZ3 as a radical, in the gas"], "method": {"program": "The DFT code, in Gaussian basis sets, with all electrons and scalar relativity (X2C).", "structures": "Shapes, conformers and spins were searched with the learned potential OrbMol-v2. The lowest few of each spin were then relaxed in PBE0-D3(BJ), which also gave the harmonic vibrations. That used x2c-TZVPPall on C and H, and the energies' basis on other atoms.", "energies": "Single points on those structures, each with a search for lower electronic states, in x2c-TZVPPall (quadruple zeta from K on) with added diffuse functions, and with no counterpoise correction. Open shells are unrestricted, and so is a singlet where that lowers it. Each species has the spin that is lowest in ωB97M-V, which is the main method. ωB97M(2) is a double hybrid.", "CCSD(T)": "On restricted Hartree–Fock orbitals, in x2c-TZVPPall, plus MP2's change on going to x2c-QZVPPall with added diffuse functions. Hf to Hg instead have cc-pwCVTZ-PP and cc-pwCVQZ-PP, with core potentials. The valence is correlated, with any shells just under it, and the rest is frozen. It isn't extrapolated to a complete basis.", "thermal_terms": "An ideal gas at 1 bar, of rigid rotors with PBE0-D3(BJ)'s unscaled harmonic vibrations. The entropy of modes under about 100 cm⁻¹ is damped by Grimme's formula. Only one conformer counts, so entropies and free energies of floppy molecules are rough. All the methods share these terms, and the spin–orbit shift.", "charges_and_bond_orders": "Intrinsic charges and spin populations come from the DFT code's own form of intrinsic atomic orbitals, and bond orders are Wiberg–Mayer indices in similar orbitals.", "spin_orbit_coupling": "Only degenerate radicals' first-order lowering is counted, from their PBE0 orbitals, or for a free atom from the DFT code's built-in PBE atom."}, "check_against_measurements": "This reaction counts as unchecked, as the check had too few cases like it. On 36 measured main-group bond enthalpies (nearly all to H, halogens or alkyls, and none of them to Ga or In), ωB97M-V is off by a mean of 10 kJ/mol (3.1%), and passes the marks that were set beforehand.", "check_of_the_search": "Of 139 random reactions that were searched again, with 2.5 times the effort and other random starts, 0 of 263 species and 2 of 32 saddles came out over 4 kJ/mol lower. The largest fall in a barrier was 41 kJ/mol (13%). The reaction enthalpies moved by a mean of 0.1 kJ/mol (0.04%). That leaves out 1 whose repeat hadn't ended.", "products_less_reactants": {"enthalpy_at_298_K_kJ_per_mol": {"ωB97M-V": 434.5, "PBE0-D3(BJ)": 411.1, "r²SCAN-D4": 390.4, "ωB97M(2)": 438.0, "CCSD(T)": 429.8}, "agreement": "The 5 values agree on its sign. They span 48 kJ/mol, or 11% of ωB97M-V's.", "its_parts_kJ_per_mol": {"ωB97M-V electronic energy": 445.2, "spin–orbit shift": 0.0, "PBE0-D3(BJ) zero-point energy": -11.2, "heating to 298 K": 0.5}, "PBE0-D3(BJ)_entropy_at_298_K_J_per_mol_K": 185, "ωB97M-V_Gibbs_energy_at_1_bar_kJ_per_mol": {"298 K": 379, "500 K": 340, "700 K": 301}, "D3(BJ)_dispersion's_part_of_PBE0's_value_kJ_per_mol": 17.1}, "the_broken_bond_in_PBE0-D3(BJ)": {"ligand": "Ph", "distances_Å": {"Si–C": 1.843}, "bond_order": 0.85, "relaxed_force_constant_N_per_m": 320, "ligand's_intrinsic_charge_e": -0.23, "ligand's_Bader_charge_e": -0.65, "electronic_energy_to_part_the_unrelaxed_fragments_kJ_per_mol": 432, "their_relaxation_afterwards_kJ_per_mol": {"the rest": -1, "the ligand": -10}}, "ceilings_on_the_rate": {"method": "A rough ceiling, as no path was searched: the equilibrium constant, times the rate at which the two products would rejoin if every collision of hard spheres 5 Å across did so, and at most kT/h. A barrier to rejoining, a change of spin or the need to line up makes the real rate lower, perhaps by powers of ten. It's the forward rate alone, in the high-pressure limit, so a small molecule at a reactor's pressure can be far slower, and a surface far faster. The rates aren't checked against measurements, and an error of 10 kJ/mol changes one 8-fold at 300 °C. The methods share their entropies, whose error can be tenfold too, and isn't in the spread.", "200 °C": {"log10_of_the_rate_per_s": {"ωB97M-V": -28.4, "PBE0-D3(BJ)": -25.8, "r²SCAN-D4": -23.5, "ωB97M(2)": -28.7, "CCSD(T)": -27.8}, "spread_across_methods_in_powers_of_ten": 5.3, "in_ωB97M-V": {"set_by": "the products' parting", "ΔH_kJ_per_mol": 433, "log10_of_the_prefactor_of_exp(−ΔH/RT)_per_s": 19.4}}, "300 °C": {"log10_of_the_rate_per_s": {"ωB97M-V": -20.0, "PBE0-D3(BJ)": -17.8, "r²SCAN-D4": -15.9, "ωB97M(2)": -20.3, "CCSD(T)": -19.5}, "spread_across_methods_in_powers_of_ten": 4.3, "in_ωB97M-V": {"set_by": "the products' parting", "ΔH_kJ_per_mol": 432, "log10_of_the_prefactor_of_exp(−ΔH/RT)_per_s": 19.4}}, "400 °C": {"log10_of_the_rate_per_s": {"ωB97M-V": -14.1, "PBE0-D3(BJ)": -12.3, "r²SCAN-D4": -10.7, "ωB97M(2)": -14.4, "CCSD(T)": -13.7}, "spread_across_methods_in_powers_of_ten": 3.7, "in_ωB97M-V": {"set_by": "the products' parting", "ΔH_kJ_per_mol": 430, "log10_of_the_prefactor_of_exp(−ΔH/RT)_per_s": 19.3}}}, "species": [{"species": "SiPhCl3", "name": "trichloro(phenyl)silane", "formula": "C6H5Cl3Si", "spin": "singlet", "starts_relaxed": {"by the learned potential": 16, "by DFT, until clearly higher": 1}, "in_PBE0-D3(BJ)": {"bonds_to_the_centre": [{"ligand": "Ph", "count": 1, "distances_Å": {"Si–C": 1.843}, "bond_order": 0.85, "relaxed_force_constant_N_per_m": 320, "ligand's_intrinsic_charge_e": -0.23}, {"ligand": "Cl", "count": 3, "distances_Å": {"Si–Cl": 2.04}, "bond_order": 0.89, "relaxed_force_constant_N_per_m": 285, "ligand's_intrinsic_charge_e": -0.3}], "angles_degrees": {"C–Si–Cl": [111], "Cl–Si–Cl": [108, 109]}, "centre's_charge_e": {"intrinsic": 1.14, "Bader": 2.92}, "dipole_moment_D": 2.72, "highest_filled_level_eV": -7.82, "orbital_gap_eV": 6.51, "zero_point_energy_kJ_per_mol": 254.9, "entropy_at_298_K_J_per_mol_K": 422, "strongest_harmonic_infrared_bands_[cm⁻¹,km/mol]": [[522, 106], [600, 333], [716, 42], [731, 41], [1148, 69]], "atoms_Å": "Si 0.000 0.000 0.000; C 2.755 -0.526 0.257; C 4.062 -0.608 -0.193; C 4.356 -0.339 -1.522; C 3.342 0.011 -2.401; C 2.034 0.093 -1.953; C 1.727 -0.174 -0.619; H 2.532 -0.745 1.295; H 4.852 -0.885 0.493; H 5.378 -0.405 -1.874; H 3.570 0.216 -3.440; H 1.246 0.360 -2.648; Cl -0.338 1.876 0.728; Cl -0.359 -1.320 1.511; Cl -1.341 -0.334 -1.499"}}, {"species": "SiCl3", "name": "silicon trichloride", "formula": "Cl3Si", "spin": "doublet", "⟨S²⟩_in_ωB97M-V": 0.752, "starts_relaxed": {"by the learned potential": 16, "by DFT, until clearly higher": 3}, "in_PBE0-D3(BJ)": {"bonds_to_the_centre": [{"ligand": "Cl", "count": 3, "distances_Å": {"Si–Cl": 2.043}, "bond_order": 0.97, "relaxed_force_constant_N_per_m": 277, "ligand's_intrinsic_charge_e": -0.28}], "angles_degrees": {"Cl–Si–Cl": [109]}, "centre's_charge_e": {"intrinsic": 0.83, "Bader": 2.2}, "centre's_intrinsic_spin_population": 0.73, "dipole_moment_D": 0.56, "highest_filled_level_eV": -7.11, "orbital_gap_eV": 3.62, "zero_point_energy_kJ_per_mol": 13.2, "entropy_at_298_K_J_per_mol_K": 320, "strongest_harmonic_infrared_bands_[cm⁻¹,km/mol]": [[162, 2], [237, 5], [470, 19], [586, 336]], "atoms_Å": "Si 0.000 0.000 0.000; Cl 1.492 -1.090 -0.872; Cl 0.584 1.951 0.158; Cl -0.384 -0.747 1.862"}}, {"species": "Ph", "name": "phenyl radical", "formula": "C6H5", "smiles": "[c]1ccccc1", "spin": "doublet", "⟨S²⟩_in_ωB97M-V": 0.759}], "run_times": ["search over shapes, conformers and spins, with the learned potential OrbMol-v2, 3 runs (4 to 15 atoms): 11 to 28 s each on 4 vCPUs (AMD EPYC).", "PBE0-D3(BJ) relaxations and vibrations, in the DFT code (15 atoms): 222 s on 8 vCPUs (AMD EPYC).", "single points in four functionals, with PBE0's charges and bond orders, in the DFT code (15 atoms): 86 s on 8 vCPUs (AMD EPYC).", "PBE0-D3(BJ) relaxations and vibrations, in the DFT code, 2 runs (4 to 11 atoms): 28 to 69 s each on 4 vCPUs (AMD EPYC).", "single points in four functionals, with PBE0's charges and bond orders, in the DFT code, 2 runs (4 to 11 atoms): 15 to 41 s each on 4 vCPUs (AMD EPYC).", "CCSD(T) in a triple-zeta basis, and MP2 in a quadruple-zeta one, in the DFT code, 2 runs (11 to 15 atoms): 76 to 494 s each on 16 vCPUs (AMD EPYC).", "CCSD(T) in a triple-zeta basis, and MP2 in a quadruple-zeta one, in the DFT code (4 atoms): 19 s on 8 vCPUs (AMD EPYC).", "PBE0-D3(BJ) single points of the two unrelaxed fragments, in the DFT code (4 atoms): 6 s on 4 vCPUs (AMD EPYC)."]}